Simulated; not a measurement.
{"formula": "InGeBr3", "space_group": "Cmcm", "property": "relaxed structure and formation energy", "method": {"name": "r²SCAN+rVV10", "program": "dft"}, "notes": ["The hull is built from a list of measured and predicted phases of these elements, in the same method. Most of those were relaxed by a learned potential and then loosely by DFT, which in a few left the potential's cell as it was.", "A label such as Br1 counts that element's sites, in the structure's order.", "The formation energy is relative to fcc In, diamond Ge and solid Br₂.", "The gap of a halide in r²SCAN+rVV10 is typically 25 to 35% too narrow, by our tests."], "values": {"formation_energy_eV_per_atom": -0.63, "energy_above_hull_meV_per_atom": 176, "cohesive_energy_eV_per_atom": 2.86, "band_gap_eV": 1.97, "gap_is_direct": false, "least_direct_gap_eV": 2.04, "density_g_per_cm3": 4.8, "volume_Å3_per_atom": 29.56, "magnetic_order": "none", "dimensions_of_bonding": 3, "is_polar": false, "nearest_neighbours_Å": {"Ge–Br": 2.78, "In–Br": 3.24}, "neighbours": {"In": "8 Br (2 at 3.24, 4 at 3.40 and 2 at 3.47 Å)", "Ge": "6 Br (2 at 2.78 and 4 at 2.81 Å) [GeBr₆ octahedron, angles 87 to 93°]", "Br1": "2 Ge at 2.78 Å (148° apart) and 2 In at 3.24 Å", "Br2": "2 Ge at 2.81 Å (93° apart) and 3 In (2 at 3.40 and 1 at 3.47 Å)"}, "lowest_mixture_of_other_formulas": [{"formula": "InBr3", "space_group": "C2/m", "share_of_atoms": 0.8, "formation_energy_eV_per_atom": -1.007, "structure_is_from": "the Materials Project"}, {"formula": "Ge", "share_of_atoms": 0.2}], "energy_above_that_mixture_meV_per_atom": 176}, "structure": {"cell": {"a": 4.076, "b": 13.59, "c": 10.672}, "sites": [["In", "4c", 0, 0.2583, 0.25], ["Ge", "4a", 0, 0, 0], ["Br", "4c", 0, 0.9433, 0.25], ["Br", "8f", 0, 0.3627, 0.5472]], "relaxed_in": "r²SCAN+rVV10", "before_relaxation": {"source": "a guess, made by putting other elements into a structure that a learned potential had relaxed, and scaling its cell", "space_group": "Cmcm", "cell": {"a": 4.231, "b": 13.883, "c": 10.766}, "sites": [["In", "4c", 0, 0.2536, 0.25], ["Ge", "4a", 0, 0, 0], ["Br", "4c", 0, 0.9202, 0.25], ["Br", "8f", 0, 0.3618, 0.5568]]}}, "notes_on_the_results": {"notes": ["DFT reaches this structure both by itself and after a learned potential has taken the relaxation's first steps. No distortion of lower symmetry was looked for, except any that an order of spins or orbitals brings, so the crystal may be unstable against one.", "Through its 8 Br, In shares faces with 2 In, edges with 4 In and 6 Ge, and corners with 4 Ge. Through its 6 Br, Ge shares edges with 6 In and 2 Ge, and corners with 4 In and 2 Ge (Ge–Br–Ge 148°).", "Another structure of this formula, one built by analogy in space group R3c, lies 21 meV per atom above the crystal.", "No moments survive from a start with parallel spins.", "The band gap is indirect, from a point near k = (0.24, 0, 0) to the zone-boundary point k = (0, 1, 0). The least direct gap lies at the zone-boundary point k = (0, 1, 0). Here k is in the reciprocal axes of the conventional cell."], "on_the_method": {"known_error": "On compounds with a large volume per atom in our tests, it missed measured formation enthalpies by 0.06 eV per atom and volumes by 1.7% on average. Its competing phases and elements may have used any of our builds. Put on one zero, their energies agreed within 0.13 meV per atom in nine of ten, but about one magnetic run in fifty ended in another state."}}, "run_times": {"relaxation_and_ground_state": ["The learned potential PET-MAD, first guess at the structure, which DFT may not use (10 atoms): 26 s on 4 vCPUs (Intel Xeon).", "r²SCAN+rVV10 single point, 2 runs (10 atoms, 48 k-points, spin-polarised): 8 s each on 4 vCPUs (AMD EPYC).", "r²SCAN+rVV10 relaxation, 2 runs (10 atoms): 6 s (144 k-points, 2 steps) and 10 s (48 k-points, 7 steps) on 16 vCPUs (Intel Xeon).", "r²SCAN+rVV10 relaxation, 2 runs (10 atoms, 24 k-points): 6 s (3 steps) and 10 s (6 steps) on 4 vCPUs (AMD EPYC).", "r²SCAN+rVV10 single point with band energies (10 atoms, 48 k-points, bands at 52 k-points): 8 s on 16 vCPUs (Intel Xeon).", "r²SCAN+rVV10 single point with band energies (10 atoms, 48 k-points, bands at 19 k-points): 12 s on 4 vCPUs (Intel Xeon).", "Together these used 11 vCPU-minutes."]}}